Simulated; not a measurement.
{"material": "amorphous SiO₂/largely crystalline HfO₂ with an oxide layer of 50% Al and 50% Mg", "family": "dipole layers between amorphous silica and largely crystalline hafnia", "design": {"dopant": "Al", "codopant": "Mg", "share": 50}, "added_cations_1e14_per_cm2": {"Al": 3.63, "Mg": 3.63}, "method": "Learned potentials made this structure. NEP89 quenched the two films, and PET-MAD relaxed them, and then, with every mass set to 25 u, melted the middle of the stack at 5000 K, held it at 3200 K for 4.5 ps, cooled it to 1400 K in 9 ps and then to 100 K, and relaxed it. r²SCAN at 500 eV (PAW, Γ point, dipole correction) then relaxed it for up to 12 steps, towards 0.12 eV/Å. Atoms tagged 0 stayed where the potentials put them, and those tagged 2 moved as one body. The undoped stacks' and crystalline oxides' values were calculated beforehand in the DFT code, with the same PAW files. A threshold shift is the vacuum step of a blank, which is the same stack with a layer of HfO₂, less this stack's.", "check_against_measurements": "This method missed its check: for six elements, differences between mean shifts were 0.32 V off, where 0.25 was allowed and predicting no change gives 0.44. That supports a large change's direction, and not its size. The other quantities are unchecked. Measured with Al alone, in other stacks: +40 mV for each 10¹⁴/cm² (Suarez-Segovia et al., IEEE Electron Device Letters), and +0.12 V for 0.56 nm of its oxide (Zheng et al., IEEE Transactions on Electron Devices, 2022).", "limits": "There is no silicon channel, gate metal or fixed charge, and the layer was put at the interface by hand. The potentials have no explicit long-range electrostatics. PET-MAD's energies favour large dipoles more than r²SCAN's do, so it probably exaggerates differences between layers. The slab's free faces can set its gap. The melt's height is fixed by an assumed volume for each oxide, which the added thickness mostly repeats.", "note": "This is one small glass. Its step scatters from glass to glass by 0.6 to 1.2 V, depending on the layer, so only the mean of many is a prediction. A state's shares are as the DFT code divides it among the atoms, and another division would give other shares.", "zero_of_the_shifts": "The blank only adds HfO₂ to HfO₂, which should shift nothing, yet its vacuum step lies 0.26 ± 0.05 V from that of the stack with no layer, for an unknown cause. So the zero of these shifts is unsure by about that much, and those from the blank were mostly more negative than the measured ones.", "threshold_shift_of_all_cells_V": {"mean": -0.264, "standard_error": 0.083, "cells": 128, "mean_from_the_stack_with_no_layer": 0.0}, "r2SCAN": {"vacuum_step_hafnia_less_silica_eV": -1.845, "slab_gap_eV": 3.247, "highest_filled_state_shares": {"Si": 0.06, "O": 0.93, "Hf": 0.01, "Mg": 0.01, "Al": 0.0}, "lowest_empty_state_shares": {"Si": 0.01, "O": 0.4, "Hf": 0.51, "Mg": 0.07, "Al": 0.01}, "threshold_shift_V": 0.24, "largest_force_left_eV_per_angstrom": 0.117, "dopants": {"Al": {"effective_coordination_number": 4.17, "oxygen_bond_angstrom": 1.8, "share_of_its_oxygens_on_Si": 0.47, "share_of_its_oxygens_on_Hf": 0.65}, "Mg": {"effective_coordination_number": 4.01, "oxygen_bond_angstrom": 2.032, "share_of_its_oxygens_on_Si": 1.0, "share_of_its_oxygens_on_Hf": 0.15}}, "Si_O_Si_bridges": 37, "oxygens_on_one_Si": 22, "O_O_bonds": 0}, "structure_from_the_learned_potentials": {"cell_angstrom": [10.5, 10.5, 28.0], "elements": "Si Si O O Si O O Si O Si Si Si O O O O Si Si O O O O Si O O O O O Si O Si O O O O O Si O Si O Si O O O O O O O O O Si O Si Si Si Si O Si O O O O O Si Si O O O O O O Si O Hf O Hf O O O O O O O O O Hf O Hf Hf O O O O O O Hf Hf O Hf Hf O O O O O O Hf Hf O Hf Hf Hf O O Hf O Hf O O Hf O Hf O O Hf Hf O Hf O O O O O O Hf O O O O Hf O Hf O O Mg O O Al O Mg Mg O O O O Mg Al O O Al O Al", "tags": "011000010001101000101101010110100101011010111000000101110001111011010101222121111121211212211212111121122221112122212222222212112221112211221111111111111111111111", "positions_angstrom": [[4.136, 7.156, 6.219], [7.456, 9.463, 11.869], [7.293, 2.268, 10.639], [8.192, 3.64, 8.537], [0.783, 10.255, 5.871], [3.46, 0.611, 8.903], [5.888, 6.121, 8.437], [5.457, 7.377, 11.734], [10.328, 5.417, 7.816], [1.398, 2.364, 6.364], [1.23, 7.497, 5.79], [8.116, 5.895, 12.176], [8.876, 9.59, 11.132], [1.045, 3.868, 5.94], [1.012, 0.653, 9.98], [9.166, 0.664, 8.736], [3.33, 0.616, 7.295], [4.938, 7.411, 8.834], [6.69, 8.255, 11.151], [4.761, 0.127, 6.756], [6.418, 6.018, 12.118], [8.462, 5.58, 13.726], [5.347, 4.935, 7.415], [3.405, 0.383, 11.361], [4.253, 4.158, 8.324], [6.4, 0.187, 11.903], [7.31, 9.97, 6.972], [0.939, 6.06, 9.942], [9.901, 8.322, 10.879], [4.71, 5.647, 6.1], [8.401, 3.266, 10.107], [0.608, 2.029, 7.745], [0.932, 1.259, 5.235], [0.856, 8.704, 11.32], [3.703, 7.352, 7.778], [4.943, 3.136, 10.825], [5.804, 9.42, 7.04], [2.568, 2.676, 9.939], [7.961, 2.281, 14.998], [8.168, 1.87, 6.59], [10.451, 1.547, 9.162], [9.794, 10.191, 6.467], [3.878, 5.61, 14.15], [2.021, 6.706, 12.357], [4.51, 8.071, 12.792], [0.265, 6.257, 5.346], [1.03, 7.616, 7.419], [5.348, 8.243, 5.972], [2.071, 10.156, 6.889], [5.714, 8.797, 8.544], [7.937, 3.423, 6.964], [9.95, 2.744, 10.144], [8.584, 0.428, 7.214], [2.556, 1.059, 10.196], [3.782, 3.767, 9.899], [1.696, 5.532, 11.272], [6.418, 3.913, 6.787], [10.377, 4.962, 6.253], [2.784, 7.264, 5.362], [4.511, 7.249, 10.371], [9.127, 7.046, 11.682], [8.253, 4.508, 11.254], [6.756, 2.46, 13.861], [0.256, 6.779, 8.584], [1.296, 0.264, 14.356], [1.056, 4.487, 12.517], [2.973, 2.084, 6.666], [9.756, 7.837, 9.284], [0.846, 8.879, 5.02], [3.11, 4.988, 10.717], [8.918, 4.305, 6.009], [4.865, 5.871, 15.4], [3.539, 0.382, 22.916], [10.159, 7.379, 21.453], [6.025, 2.13, 21.153], [8.304, 5.664, 18.86], [6.023, 5.629, 21.16], [4.556, 7.64, 19.21], [5.047, 1.763, 17.392], [6.396, 6.483, 15.392], [4.169, 7.145, 16.231], [1.793, 8.64, 17.595], [0.774, 9.128, 21.16], [10.079, 2.043, 17.285], [0.771, 5.63, 21.166], [1.943, 5.801, 14.128], [4.817, 4.486, 16.199], [2.246, 2.13, 22.545], [0.636, 0.391, 17.663], [8.787, 3.878, 22.921], [8.748, 2.135, 20.957], [4.28, 9.544, 17.164], [9.865, 0.401, 19.364], [3.501, 2.137, 20.961], [6.788, 9.239, 17.4], [10.158, 3.88, 21.45], [3.558, 2.084, 18.837], [9.34, 2.793, 14.354], [0.617, 4.029, 17.272], [5.786, 7.507, 17.684], [6.024, 9.129, 21.157], [9.765, 9.435, 17.293], [7.45, 3.738, 19.045], [3.499, 9.128, 20.964], [3.537, 3.879, 22.919], [8.745, 5.629, 20.964], [2.245, 5.628, 22.549], [3.258, 9.21, 18.934], [7.364, 0.678, 18.709], [8.408, 9.266, 18.826], [2.245, 9.128, 22.548], [2.862, 8.783, 15.794], [8.788, 0.382, 22.911], [8.786, 7.379, 22.923], [7.494, 9.128, 22.545], [9.833, 7.389, 19.024], [10.162, 0.38, 21.444], [6.346, 3.878, 22.97], [3.496, 5.629, 20.963], [7.496, 2.13, 22.541], [3.536, 7.379, 22.918], [4.912, 0.38, 21.446], [6.348, 0.381, 22.971], [1.096, 3.878, 22.977], [0.039, 7.377, 17.064], [7.494, 5.628, 22.548], [7.565, 2.939, 16.458], [8.704, 2.204, 18.817], [1.099, 0.38, 22.971], [1.096, 7.382, 22.98], [6.346, 7.38, 22.973], [1.446, 7.366, 15.296], [4.7, 0.229, 19.35], [2.145, 0.444, 18.985], [4.908, 3.879, 21.445], [8.748, 9.126, 20.962], [4.709, 3.659, 19.24], [2.106, 2.91, 17.817], [0.774, 2.131, 21.157], [4.909, 7.377, 21.447], [10.353, 10.098, 14.336], [5.956, 3.658, 17.57], [6.486, 5.646, 17.868], [9.963, 4.013, 19.098], [2.687, 8.828, 12.1], [7.898, 0.612, 15.236], [9.066, 5.736, 16.845], [8.803, 9.538, 14.815], [1.787, 0.231, 15.975], [6.517, 0.485, 13.775], [5.351, 1.183, 10.688], [8.983, 7.874, 15.509], [1.009, 4.255, 15.153], [2.47, 9.654, 13.952], [1.364, 1.718, 13.706], [6.497, 3.433, 12.078], [8.166, 6.318, 15.278], [7.36, 7.52, 19.109], [7.641, 9.257, 13.493], [5.796, 0.202, 17.875], [1.193, 5.837, 17.539], [0.438, 3.191, 13.795]]}, "structure_after_r2SCAN": {"cell_angstrom": [10.5, 10.5, 28.0], "elements": "Si Si O O Si O O Si O Si Si Si O O O O Si Si O O O O Si O O O O O Si O Si O O O O O Si O Si O Si O O O O O O O O O Si O Si Si Si Si O Si O O O O O Si Si O O O O O O Si O Hf O Hf O O O O O O O O O Hf O Hf Hf O O O O O O Hf Hf O Hf Hf O O O O O O Hf Hf O Hf Hf Hf O O Hf O Hf O O Hf O Hf O O Hf Hf O Hf O O O O O O Hf O O O O Hf O Hf O O Mg O O Al O Mg Mg O O O O Mg Al O O Al O Al", "tags": "011000010001101000101101010110100101011010111000000101110001111011010101222121111121211212211212111121122221112122212222222212112221112211221111111111111111111111", "positions_angstrom": [[4.136, 7.156, 6.219], [7.544, 9.58, 11.886], [7.307, 2.382, 10.689], [8.192, 3.64, 8.537], [0.783, 10.255, 5.871], [3.46, 0.611, 8.903], [5.888, 6.121, 8.437], [5.52, 7.478, 11.75], [10.328, 5.417, 7.816], [1.398, 2.364, 6.364], [1.23, 7.497, 5.79], [8.188, 5.992, 12.054], [8.924, 9.687, 11.068], [1.045, 3.868, 5.94], [1.035, 0.712, 9.994], [9.166, 0.664, 8.736], [3.33, 0.616, 7.295], [4.938, 7.411, 8.834], [6.769, 8.346, 11.214], [4.761, 0.127, 6.756], [6.469, 6.078, 12.051], [8.557, 5.634, 13.583], [5.347, 4.935, 7.415], [3.475, 0.459, 11.311], [4.253, 4.158, 8.324], [6.453, 0.272, 11.9], [7.31, 9.97, 6.972], [0.997, 6.115, 9.866], [9.925, 8.414, 10.775], [4.71, 5.647, 6.1], [8.435, 3.317, 10.098], [0.608, 2.029, 7.745], [0.932, 1.259, 5.235], [0.913, 8.768, 11.118], [3.703, 7.352, 7.778], [4.95, 3.208, 10.839], [5.804, 9.42, 7.04], [2.585, 2.737, 9.936], [8.165, 2.547, 14.787], [8.168, 1.87, 6.59], [10.45, 1.556, 9.161], [9.794, 10.191, 6.467], [4.064, 5.75, 13.795], [2.197, 6.884, 12.149], [4.605, 8.189, 12.84], [0.265, 6.257, 5.346], [1.03, 7.616, 7.419], [5.348, 8.243, 5.972], [2.071, 10.156, 6.889], [5.714, 8.797, 8.544], [7.937, 3.423, 6.964], [9.965, 2.761, 10.14], [8.584, 0.428, 7.214], [2.58, 1.124, 10.175], [3.809, 3.802, 9.878], [1.827, 5.672, 11.136], [6.418, 3.913, 6.787], [10.377, 4.962, 6.253], [2.784, 7.264, 5.362], [4.556, 7.372, 10.399], [9.193, 7.166, 11.64], [8.327, 4.647, 11.115], [6.869, 2.697, 13.773], [0.256, 6.779, 8.584], [1.436, 0.52, 13.976], [1.158, 4.695, 12.329], [2.973, 2.084, 6.666], [9.711, 7.83, 9.228], [0.846, 8.879, 5.02], [3.219, 5.109, 10.591], [8.918, 4.305, 6.009], [5.07, 6.167, 14.989], [3.699, 0.744, 22.446], [10.319, 7.741, 20.983], [6.185, 2.492, 20.683], [8.469, 5.989, 18.451], [6.182, 5.991, 20.69], [4.76, 7.986, 18.749], [5.241, 2.099, 16.946], [6.583, 6.849, 15.047], [4.324, 7.391, 15.84], [1.974, 8.967, 17.163], [0.933, 9.49, 20.69], [10.282, 2.397, 16.85], [0.931, 5.992, 20.696], [2.136, 5.994, 13.906], [5.095, 4.778, 15.782], [2.406, 2.492, 22.075], [0.833, 0.762, 17.217], [8.947, 4.24, 22.451], [8.908, 2.497, 20.487], [4.488, 9.852, 16.682], [10.036, 0.737, 18.884], [3.661, 2.499, 20.491], [6.983, 9.59, 16.916], [10.318, 4.241, 20.98], [3.734, 2.397, 18.376], [9.492, 3.026, 14.05], [0.774, 4.363, 16.927], [5.989, 7.849, 17.213], [6.183, 9.49, 20.688], [9.904, 9.832, 16.737], [7.608, 4.098, 18.703], [3.659, 9.489, 20.494], [3.697, 4.241, 22.449], [8.905, 5.99, 20.494], [2.405, 5.99, 22.08], [3.455, 9.536, 18.465], [7.528, 0.995, 18.298], [8.596, 9.626, 18.353], [2.404, 9.49, 22.078], [3.068, 9.041, 15.343], [8.947, 0.744, 22.441], [8.946, 7.741, 22.453], [7.654, 9.49, 22.076], [10.04, 7.8, 18.609], [10.322, 0.742, 20.974], [6.506, 4.24, 22.501], [3.656, 5.99, 20.493], [7.656, 2.492, 22.071], [3.696, 7.74, 22.448], [5.071, 0.742, 20.976], [6.508, 0.743, 22.501], [1.256, 4.24, 22.507], [0.295, 7.677, 16.693], [7.654, 5.99, 22.078], [7.844, 3.22, 16.274], [8.843, 2.556, 18.325], [1.258, 0.742, 22.501], [1.256, 7.743, 22.51], [6.506, 7.742, 22.503], [1.646, 7.623, 14.936], [4.887, 0.554, 18.878], [2.343, 0.768, 18.527], [5.068, 4.241, 20.976], [8.908, 9.487, 20.493], [4.843, 4.012, 18.791], [2.275, 3.228, 17.414], [0.934, 2.493, 20.688], [5.068, 7.739, 20.977], [10.492, 10.368, 14.021], [6.134, 4.0, 17.22], [6.687, 5.982, 17.453], [10.128, 4.324, 18.718], [2.777, 8.924, 11.834], [8.132, 0.917, 15.102], [9.315, 5.924, 16.523], [9.042, 9.812, 14.776], [1.997, 0.545, 15.566], [6.698, 0.706, 13.732], [5.393, 1.281, 10.725], [9.233, 8.046, 15.24], [1.17, 4.459, 14.87], [2.571, 9.884, 13.578], [1.511, 1.966, 13.31], [6.493, 3.659, 12.018], [8.356, 6.538, 15.033], [7.563, 7.88, 18.619], [7.8, 9.475, 13.505], [5.984, 0.537, 17.415], [1.433, 6.149, 17.191], [0.58, 3.415, 13.51]]}, "run_times": ["melt and quench of 2 cells with the learned potential PET-MAD, 64 runs (162 atoms): 2,383 to 5,736 s each on 4 vCPUs (AMD EPYC, Intel Xeon).", "r²SCAN relaxation, 128 runs (162 atoms): 90 to 1,083 s each on 16 vCPUs (AMD EPYC, Intel Xeon).", "HSE06 single point, 4 runs (162 atoms): 473 to 665 s each on 16 vCPUs (AMD EPYC, Intel Xeon)."]}